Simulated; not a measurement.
{"formula": "LiI", "space_group": "P6_3mc", "property": "piezoelectric response", "method": {"name": "r²SCAN+rVV10, from the Berry phases and stresses of strained cells, the Born charges and the vibrations at Γ, at 0 K, with the response to a field in r²SCAN", "program": "dft", "known_error": "In our tests of r²SCAN on three crystals like wurtzite, d₃₃ was 2 to 20% from the measured one, and a soft crystal's coefficients, or those whose electrons' and atoms' parts largely cancel, can be much further off."}, "notes": ["The coefficients are the independent ones of one domain, in Voigt's notation, with x along a and y in the plane of a and b. e is for a held strain, and d for a free crystal. Both change sign in the inverted crystal.", "The values leave out spin–orbit coupling.", "The remaining notes are on the crystal's structure and ground state.", "The gap of a halide in r²SCAN+rVV10 is typically 25 to 35% too narrow, by our tests.", "With spin–orbit coupling a gap in r²SCAN+rVV10 is usually too narrow, so it needn't be nearer the real one than the gap without."], "structure": {"cell": {"a": 4.503, "c": 7.311}, "sites": [["Li", "2b", "1/3", "2/3", 0], ["I", "2b", "1/3", "2/3", 0.377]], "relaxed_in": "r²SCAN+rVV10", "starting_structure": "a calculated one from the Materials Project"}, "values": {"largest_longitudinal_e_C_per_m2": 0.2, "largest_longitudinal_d_pC_per_N": 14.2, "largest_shear_d_pC_per_N": 20.6, "size_of_hydrostatic_d_pC_per_N": 0.4, "largest_longitudinal_g_mV_m_per_N": 297, "largest_thickness_coupling_k2_percent": 3.4, "largest_shear_thickness_coupling_k2_percent": 6.2, "largest_clamped_film_e31f_C_per_m2": 0.2, "largest_harvesting_figure_GPa": 0.88, "e_C_per_m2": {"e15": -0.09, "e31": -0.11, "e33": 0.2}, "d_pC_per_N": {"d15": -17.7, "d31": -7.3, "d33": 14.2}, "elastic_constants_GPa": {"C11": 24.5, "C12": 14.2, "C13": 12.4, "C33": 27.1, "C44": 4.8}}, "ground_state": {"method": "r²SCAN+rVV10", "program": "dft", "energy_above_hull_meV_per_atom": 0, "magnetic_order": "none"}, "notes_on_the_results": {"notes": ["The longitudinal e is largest in size along c, at +0.20 C/m². Of that, −0.22 comes from the electrons with the atoms held, and +0.42 from the atoms' shifts, which follow the vibration at 267 cm⁻¹ (95% Li, by kinetic energy).", "A plate's most nearly longitudinal thickness vibration has a coupling k² of up to 3.4%, with the plate's normal along c. Along it, the static permittivity with the cell held is 4.9, and the stiffness against stretching is 27 GPa. A shear thickness vibration's k² is up to 6.2%, with the normal along any direction 32° from c. Its motion is along (x, y, z) = (0.89, 0.00, −0.46) if the normal lies between x and z, with an e of 0.13 C/m² in size and a stiffness at zero field of 6.2 GPa. The static permittivity along that normal is 4.8.", "In a film that its substrate holds in the plane, the transverse coefficient e₃₁,f, which is the charge on its faces for a stretch in the plane, is up to 0.20 C/m² in size, with the film's normal along c. With that normal, e₃₁,f is −0.20 C/m² for any stretch in the plane. Of the −0.20, +0.21 comes from the electrons with the atoms held, and −0.41 from the atoms' shifts, which follow the vibration at 267 cm⁻¹ (95% Li, by kinetic energy). The harvesting figure e₃₁,f²/ε is up to 0.88 GPa, with the normal along c, where the film's relative permittivity is 5.1.", "In size, the largest longitudinal d is 14.2 pC/N, along c. The largest voltage coefficient g of a plate with electrodes on its faces, which is d over the free crystal's permittivity, both along its normal, is 297 mV m/N, along c. The largest shear coefficient of any cut is 20.6 pC/N in size, with the field along any direction 31° from c, and the shear in a plane that contains the field. The hydrostatic coefficient, which is the polarisation that an equal pressure on all sides gives, is 0.4 pC/N in size. For a field along the polar axis, in whichever sense gives the larger result, the least of the three principal strain coefficients is −7.3 pC/N."]}, "run_times": {"this_property": ["r²SCAN+rVV10 finite-difference Γ-point phonons with their ground state (4 atoms, 100 k-points): 15 s on 4 vCPUs (AMD EPYC 9R45).", "r²SCAN DFPT permittivity and Born charges with their ground state (4 atoms, 100 k-points, further k-points of its own for the field's response): 14 s on 4 vCPUs (Intel Xeon Platinum 8488C).", "r²SCAN+rVV10 single point with Berry-phase polarisation, 5 runs (4 atoms, 144 k-points): 4 to 9 s each on 4 vCPUs, summing to 31 s.", "Together these used 4.0 vCPU-minutes."]}}